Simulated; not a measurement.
{"formula": "Na3Li3Fe2F12", "space_group": "Ia-3d", "property": "electric field gradients and quadrupole couplings", "method": {"name": "r²SCAN+U (U = 2.5 eV on Fe)", "program": "dft", "known_error": "In our tests on 74 crystals, none a known magnet or with a U, 83 quadrupole couplings lay typically 10% from the measured ones, but small ones can be far off, and in four salts with nearly degenerate d orbitals Fe's Mössbauer splittings were mostly 1.6 to 3 times too large."}, "notes": ["The gradients are for atoms at rest. Vzz is the tensor's principal value of largest size. A coupling is the size of eQVzz/h, for the isotope's tabulated quadrupole moment Q (Stone, IAEA, INDC(NDS)-0833, 2021).", "The gradients are those of the magnetic state, whose order, uneven filling of the orbitals or slight distortion can give a site a gradient or an asymmetry that the structure's symmetry forbids. Where it makes a site's atoms differ, the largest is given. An NQR line leaves out the hyperfine field of that order, which would split it.", "The remaining notes are on the crystal's structure and ground state.", "In our tests on five chlorides and bromides, the gap in r²SCAN with a U was up to 1.5 eV too narrow. We have tested no fluoride, whose gap may be several eV too narrow.", "r²SCAN+U can choose the wrong magnetic order, or give one to a crystal that really has none."], "caution": "The crystal's structure or ground state is in some doubt; see the notes after the results.", "values": {"sites": {"Na": {"Vzz_1e21_V_per_m2": -0.36, "asymmetry": 0.76, "Vzz_axis": "along ⟨100⟩", "isotope": "23Na", "quadrupole_coupling_size_MHz": 0.896, "highest_NQR_line_MHz": 0.489}, "Li": {"Vzz_1e21_V_per_m2": -0.029, "asymmetry": 0.0, "isotope": "7Li", "quadrupole_coupling_size_MHz": 0.028, "highest_NQR_line_MHz": 0.014}, "Fe": {"Vzz_1e21_V_per_m2": -1.68, "asymmetry": 0.0}, "F": {"Vzz_1e21_V_per_m2": 5.91, "asymmetry": 0.13}}}, "structure": {"cell": {"a": 12.309}, "sites": [["Na", "24c", 0.125, 0, 0.25], ["Li", "24d", 0.375, 0, 0.25], ["Fe", "16a", 0, 0, 0], ["F", "96h", 0.0303, 0.0505, 0.6464]], "relaxed_in": "r²SCAN+U (U = 2.5 eV on Fe)", "starting_structure": "a measured one from the Crystallography Open Database"}, "ground_state": {"method": "r²SCAN+U", "program": "dft", "energy_above_hull_meV_per_atom": 0, "magnetic_order": "antiferromagnetic", "kind_of_order_is_decided_in_this_method": false}, "notes_on_the_results": {"notes": ["The remaining notes are on the crystal's structure and ground state.", "The magnetic order is undecided, since the lowest states are too close to rank with confidence.", "The gap depends on the order: in r²SCAN+U and on the same k-points, another state, with a net moment of 2.5 μB per formula unit, has a gap that is 0.09 eV narrower."]}, "run_times": {"this_property": ["r²SCAN+U single point with electric field gradients (80 atoms, 4×4×4 k-mesh, spin-polarised): 89 s on 16 vCPUs (AMD EPYC)."]}}